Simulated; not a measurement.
{"material": "ZrCr₂ on AlGaAs₂(110)", "family": "metallic compounds on III–V and II–VI semiconductors", "design": {"semiconductor": "AlGaAs2", "face": "(110)", "contact": "ZrCr2"}, "name": "ZrCr₂ on AlGaAs₂(110)", "semiconductor": "AlGaAs2", "semiconductor_face": "(110)", "contact": "ZrCr2", "contact_structure": "relaxed from COD 1524738", "contact_space_group": "Fd-3m", "spin": "none, so any magnetic order is left out", "terminating_element": null, "segregated_element": null, "method": "Periodic cells of alternating semiconductor and contact, each with two interfaces and its own orientation of the contact, which takes the strain. The learned potential PET-MAD chose each cell's endings and arrangement. Our DFT code then relaxed all but the semiconductor's middle in r²SCAN (with that build's own PAW datasets, at 480 eV). That build's own runs of the bulk crystals set its energies and levels against tables of the crystals' lattices, energies of formation and HSE06 band edges. Those tables and the comparison with measurements were made beforehand, with older builds of our DFT code. A barrier joins r²SCAN's Fermi level to the bulk's HSE06 band edges through the electrostatic potential in that middle, with spin–orbit coupling in the valence edge. It and the interface energy are means of the cell's two interfaces. The interface energy is against the bulk semiconductor and the strained contact, whose strain energy is the learned potential's, at the chemical potentials given, which are in the middle of any range that is left free, and against the pure element for any added atoms. That with no reservoir has each cell at the potentials that favour it least, of those that the two crystals allow with the difference between the two mixed elements held as given. A relaxation has settled once its forces are under 0.12 eV/Å and the next step promises under 0.03 eV, or once they are under 0.35 eV/Å and two steps have gained under 0.03 eV.", "check_against_measurements": {"summary": "This method failed its comparison with measurements on such contacts. Against 47 published barriers of cleanly laid contacts on III–V crystals, nearly all pure metals and two on an antimony-covered face, it was 0.30 eV off (root mean square), and 0.19 eV too low on average. The difference between two contacts on one crystal was 0.22 eV off, which is worse than the 0.17 eV of predicting none, though the difference between two semiconductors under one metal did beat that. These compounds, the ordered alloys and interface energies are unchecked. So these values are this method's, and aren't known to be a real contact's.", "properties": {}}, "notes": ["with one cell, the barrier is that of the arrangement found, and another search could give a different one", "arsenic's chemical potential is against its layers as r²SCAN relaxed them, which lie much further apart than in grey arsenic", "every interface is clean and at 0 K; the search lets the outer 3 to 4 Å of each crystal mix, which for a reactive metal can take up most or all of the contact, as that may be only 11 Å thick", "the search is short and can miss the lowest arrangement, and the barriers have no image lowering or band bending", "the k-mesh is shifted to leave out the zone's centre, so states at a band's very edge aren't sampled; a negative barrier means that the Fermi level lies in the band, and its size is rough", "VASP supplied the band edges' small steps from the k-mesh to the true extrema, and the spin–orbit shift", "the two mixed elements' chemical potentials differ as the energies of formation of AlAs and GaAs do, or as nearly as the contact allows", "AlGaAs₂ is an ordered crystal, which stands for the alloy with equal parts", "a parent compound's calculated gap is 0.2 to 0.4 eV too narrow, so this crystal's is probably narrower than the real alloy's"], "caution": "Some of these results are doubtful; see the notes after them.", "electron_barrier_eV": 0.73, "hole_barrier_eV": 1.01, "hse06_band_gap_eV": 1.74, "interface_energy_J_per_m2": 0.0, "interface_energy_with_no_reservoir_J_per_m2": 0.26, "values_are": "means over the cells", "cells_without_a_result": 0, "barrier_standard_error_eV": 0.14, "barrier_standard_error_is": "from the 0.14 eV by which such a contact's cells usually scatter", "chemical_potentials_against_the_elements_eV": {"Al": -0.79, "Ga": -0.45, "As": -0.45, "Zr": 0.0, "Cr": 0.0}, "cells": [{"contact_face": "(110)", "contact_strains_percent": [-2.2, -2.4], "area_angstrom2": 68.3, "formula": "Al16As39Cr44Ga18Zr27", "electron_barrier_eV": 0.73, "hole_barrier_eV": 1.01, "interface_energy_J_per_m2": 0.0, "rough_electron_barriers_at_the_semiconductors_upper_and_lower_faces_from_the_field_in_its_middle_eV": [0.61, 0.85], "k_mesh": [4, 4, 1], "largest_force_eV_per_angstrom": 0.113, "relaxation_settled": true, "thickest_mixed_layer_angstrom": 1.5, "contact_atoms": 71, "contact_atoms_over_3.6_angstrom_from_the_semiconductors": 44, "structure_from_the_learned_potential": {"lattice_angstrom": [[4.015, 5.667, 0.0], [-8.029, 5.667, 0.0], [-3.669, 1.822, 39.866]], "species": ["Zr", "Cr", "Cr", "Zr", "Zr", "Cr", "Zr", "Cr", "Cr", "Cr", "Cr", "Cr", "Cr", "Cr", "Zr", "Cr", "Cr", "Zr", "Zr", "Zr", "As", "As", "As", "As", "Zr", "As", "As", "As", "Ga", "Ga", "Ga", "Al", "Al", "Al", "As", "As", "As", "Ga", "As", "Ga", "As", "Ga", "As", "Al", "Al", "Al", "As", "As", "As", "Ga", "As", "Ga", "As", "Ga", "As", "Al", "Al", "Al", "As", "As", "As", "Ga", "As", "Ga", "As", "Ga", "As", "Al", "Al", "Al", "As", "As", "As", "Ga", "As", "Ga", "As", "Ga", "As", "As", "Al", "As", "Al", "Al", "As", "Ga", "Ga", "As", "Ga", "As", "Zr", "Zr", "Al", "As", "As", "As", "Zr", "Zr", "Cr", "Zr", "Cr", "Zr", "Cr", "Cr", "Cr", "Cr", "Cr", "Cr", "Zr", "Cr", "Cr", "Zr", "Zr", "Cr", "Cr", "Zr", "Cr", "Cr", "Cr", "Cr", "Zr", "Zr", "Zr", "Zr", "Cr", "Cr", "Cr", "Cr", "Cr", "Cr", "Cr", "Cr", "Zr", "Zr", "Zr", "Zr", "Cr", "Cr", "Cr", "Cr", "Cr", "Cr", "Cr", "Cr"], "cartesian_positions_angstrom": [[-2.507, 3.88, -16.412], [0.022, 5.266, -16.322], [-2.043, 6.715, -16.306], [2.524, 6.673, -16.321], [-1.557, 9.519, -16.302], [2.019, 3.845, -16.217], [-6.522, 6.714, -16.233], [-4.043, 8.118, -16.192], [-0.023, 7.382, -15.185], [-4.024, 6.022, -15.07], [0.025, 3.186, -15.056], [-4.049, 10.193, -14.971], [-4.066, 3.816, -13.946], [-2.013, 2.424, -13.942], [-1.535, 5.268, -13.841], [-6.064, 5.227, -13.812], [-0.033, 1.029, -13.808], [1.562, 5.295, -13.651], [-2.513, 8.174, -13.492], [-5.645, 7.956, -13.29], [-0.019, 7.334, -12.727], [-3.991, 5.796, -12.539], [-0.144, 3.231, -12.518], [-4.025, 10.254, -12.375], [-2.678, 3.554, -11.457], [-6.029, 7.297, -10.268], [-2.028, 7.304, -10.174], [2.015, 7.04, -9.98], [-3.905, 11.403, -10.045], [-4.059, 5.955, -9.864], [-0.09, 5.945, -9.634], [-6.005, 8.477, -8.104], [-2.031, 8.51, -8.033], [-2.024, 2.792, -7.999], [-4.014, 4.239, -8.08], [-4.018, 9.93, -8.074], [-0.022, 4.188, -8.002], [-4.015, 5.667, -6.022], [-2.007, 7.089, -6.022], [4.015, 5.667, -6.022], [-6.022, 7.089, -6.022], [-0.0, 5.667, -6.022], [-2.007, 1.422, -6.022], [-2.007, 8.5, -4.015], [2.007, 2.833, -4.015], [-2.007, 2.833, -4.015], [-4.015, 4.245, -4.015], [-4.015, 9.911, -4.015], [-0.0, 4.245, -4.015], [-4.015, 5.667, -2.007], [-2.007, 7.089, -2.007], [4.015, 5.667, -2.007], [-6.022, 7.089, -2.007], [-0.0, 5.667, -2.007], [-2.007, 1.422, -2.007], [-2.007, 8.5, -0.0], [-6.022, 8.5, -0.0], [-2.007, 2.833, -0.0], [-4.015, 4.245, 0.0], [-4.015, 9.911, 0.0], [-0.0, 4.245, 0.0], [-4.015, 5.667, 2.007], [-2.007, 7.089, 2.007], [4.015, 5.667, 2.007], [-6.022, 7.089, 2.007], [-0.0, 5.667, 2.007], [-2.007, 1.422, 2.007], [-2.007, 8.5, 4.015], [-6.022, 8.5, 4.015], [-2.007, 2.833, 4.015], [-4.015, 4.245, 4.015], [-4.015, 9.911, 4.015], [-0.0, 4.245, 4.015], [-4.015, 5.667, 6.022], [-2.007, 7.089, 6.022], [4.015, 5.667, 6.022], [-6.022, 7.089, 6.022], [-0.0, 5.667, 6.022], [-2.007, 1.422, 6.022], [-3.944, 4.236, 8.004], [-2.013, 8.555, 8.014], [-4.082, 9.9, 8.03], [-1.944, 2.79, 8.069], [-6.106, 8.493, 7.928], [0.002, 4.337, 8.201], [2.152, 7.315, 10.377], [-3.908, 5.948, 9.746], [-2.068, 7.508, 10.195], [-3.906, 11.216, 10.146], [-6.009, 7.041, 9.909], [1.727, 4.132, 10.61], [-1.336, 4.726, 10.741], [-3.692, 9.101, 11.733], [0.184, 2.356, 12.077], [-3.71, 4.837, 12.069], [0.394, 6.362, 12.047], [-1.254, 8.385, 13.057], [-6.124, 5.846, 12.916], [-5.647, 8.555, 13.291], [2.909, 5.655, 13.132], [-3.669, 7.028, 13.383], [-2.225, 2.872, 13.261], [0.321, 4.335, 13.393], [-1.688, 5.627, 13.379], [-3.654, 9.237, 14.393], [0.323, 2.145, 14.564], [-3.74, 4.926, 14.592], [0.381, 6.399, 14.588], [-5.194, 7.096, 15.758], [-3.643, 11.344, 15.714], [-1.711, 9.937, 15.711], [1.89, 4.282, 15.798], [-2.174, 7.109, 15.801], [2.377, 7.094, 15.792], [0.309, 8.515, 15.793], [-1.178, 4.254, 15.86], [-3.691, 4.977, 17.112], [0.348, 2.152, 17.106], [0.345, 6.393, 17.115], [-3.648, 9.246, 17.051], [2.856, 5.679, 18.377], [-1.174, 8.512, 18.376], [-2.166, 2.854, 18.404], [-6.18, 5.698, 18.355], [-1.671, 5.686, 18.406], [-5.669, 8.524, 18.372], [-3.679, 7.117, 18.371], [0.35, 4.267, 18.404], [-3.674, 9.23, 19.673], [0.34, 6.39, 19.689], [-3.675, 4.977, 19.674], [0.334, 2.145, 19.687], [-1.172, 4.257, 21.006], [-5.184, 7.103, 20.943], [-2.152, 7.102, 20.974], [1.839, 4.28, 20.98], [-1.651, 9.931, 20.943], [2.326, 7.104, 20.996], [-3.689, 11.366, 20.951], [0.351, 8.506, 20.99], [0.324, 2.155, 22.266], [-3.66, 4.978, 22.248], [-3.673, 9.232, 22.208], [0.326, 6.371, 22.304]]}, "structure_relaxed_in_r2scan": {"lattice_angstrom": [[4.015, 5.667, 0.0], [-8.029, 5.667, 0.0], [-3.649, 1.828, 39.916]], "species": ["Zr", "Cr", "Cr", "Zr", "Zr", "Cr", "Zr", "Cr", "Cr", "Cr", "Cr", "Cr", "Cr", "Cr", "Zr", "Cr", "Cr", "Zr", "Zr", "Zr", "As", "As", "As", "As", "Zr", "As", "As", "As", "Ga", "Ga", "Ga", "Al", "Al", "Al", "As", "As", "As", "Ga", "As", "Ga", "As", "Ga", "As", "Al", "Al", "Al", "As", "As", "As", "Ga", "As", "Ga", "As", "Ga", "As", "Al", "Al", "Al", "As", "As", "As", "Ga", "As", "Ga", "As", "Ga", "As", "Al", "Al", "Al", "As", "As", "As", "Ga", "As", "Ga", "As", "Ga", "As", "As", "Al", "As", "Al", "Al", "As", "Ga", "Ga", "As", "Ga", "As", "Zr", "Zr", "Al", "As", "As", "As", "Zr", "Zr", "Cr", "Zr", "Cr", "Zr", "Cr", "Cr", "Cr", "Cr", "Cr", "Cr", "Zr", "Cr", "Cr", "Zr", "Zr", "Cr", "Cr", "Zr", "Cr", "Cr", "Cr", "Cr", "Zr", "Zr", "Zr", "Zr", "Cr", "Cr", "Cr", "Cr", "Cr", "Cr", "Cr", "Cr", "Zr", "Zr", "Zr", "Zr", "Cr", "Cr", "Cr", "Cr", "Cr", "Cr", "Cr", "Cr"], "cartesian_positions_angstrom": [[-2.524, 3.867, -16.465], [-0.003, 5.268, -16.396], [-2.04, 6.707, -16.385], [2.511, 6.681, -16.373], [-1.55, 9.534, -16.347], [1.99, 3.849, -16.297], [-6.536, 6.703, -16.273], [-4.046, 8.132, -16.288], [-0.055, 7.345, -15.26], [-3.984, 6.083, -15.162], [0.031, 3.209, -15.124], [-4.074, 10.182, -15.044], [-4.069, 3.802, -13.991], [-2.054, 2.41, -13.99], [-1.546, 5.275, -13.923], [-6.102, 5.264, -13.844], [-0.009, 1.0, -13.847], [1.552, 5.281, -13.725], [-2.52, 8.196, -13.559], [-5.684, 7.926, -13.268], [-0.066, 7.264, -12.792], [-3.976, 5.828, -12.642], [-0.185, 3.236, -12.593], [-4.049, 10.261, -12.411], [-2.821, 3.527, -11.563], [-6.011, 7.26, -10.269], [-2.005, 7.316, -10.139], [2.03, 7.084, -9.976], [-3.918, 11.393, -10.05], [-4.012, 5.901, -9.936], [-0.071, 6.003, -9.562], [-5.997, 8.455, -8.116], [-2.017, 8.516, -8.02], [-2.028, 2.815, -7.993], [-4.013, 4.26, -8.051], [-4.018, 9.926, -8.053], [-0.006, 4.182, -7.988], [-4.015, 5.667, -6.022], [-2.007, 7.089, -6.022], [4.015, 5.667, -6.022], [-6.022, 7.089, -6.022], [0.0, 5.667, -6.022], [-2.007, 1.422, -6.022], [-2.007, 8.5, -4.015], [2.007, 2.833, -4.015], [-2.007, 2.833, -4.015], [-4.015, 4.245, -4.015], [-4.015, 9.911, -4.015], [0.0, 4.245, -4.015], [-4.015, 5.667, -2.007], [-2.007, 7.089, -2.007], [4.015, 5.667, -2.007], [-6.022, 7.089, -2.007], [0.0, 5.667, -2.007], [-2.007, 1.422, -2.007], [-2.007, 8.5, 0.0], [-6.022, 8.5, 0.0], [-2.007, 2.833, 0.0], [-4.015, 4.245, 0.0], [-4.015, 9.911, 0.0], [0.0, 4.245, 0.0], [-4.015, 5.667, 2.007], [-2.007, 7.089, 2.007], [4.015, 5.667, 2.007], [-6.022, 7.089, 2.007], [0.0, 5.667, 2.007], [-2.007, 1.422, 2.007], [-2.007, 8.5, 4.015], [-6.022, 8.5, 4.015], [-2.007, 2.833, 4.015], [-4.015, 4.245, 4.015], [-4.015, 9.911, 4.015], [0.0, 4.245, 4.015], [-4.015, 5.667, 6.022], [-2.007, 7.089, 6.022], [4.015, 5.667, 6.022], [-6.022, 7.089, 6.022], [0.0, 5.667, 6.022], [-2.007, 1.422, 6.022], [-3.956, 4.229, 7.999], [-2.047, 8.56, 8.034], [-4.105, 9.927, 8.039], [-1.944, 2.782, 8.094], [-6.124, 8.522, 7.889], [-0.024, 4.356, 8.219], [2.198, 7.342, 10.422], [-3.926, 5.969, 9.742], [-2.105, 7.544, 10.224], [-3.906, 11.213, 10.222], [-6.04, 7.03, 9.797], [1.738, 4.05, 10.63], [-1.326, 4.806, 10.761], [-3.699, 9.075, 11.766], [0.228, 2.339, 12.097], [-3.726, 4.838, 12.066], [0.438, 6.351, 12.046], [-1.253, 8.357, 13.052], [-6.102, 5.844, 12.975], [-5.63, 8.606, 13.361], [2.924, 5.675, 13.139], [-3.628, 6.997, 13.415], [-2.2, 2.868, 13.271], [0.347, 4.332, 13.425], [-1.668, 5.618, 13.381], [-3.65, 9.241, 14.421], [0.322, 2.133, 14.584], [-3.754, 4.896, 14.615], [0.402, 6.443, 14.607], [-5.181, 7.095, 15.777], [-3.652, 11.352, 15.729], [-1.706, 9.924, 15.75], [1.877, 4.282, 15.823], [-2.166, 7.096, 15.818], [2.368, 7.094, 15.822], [0.32, 8.516, 15.808], [-1.16, 4.27, 15.872], [-3.679, 4.97, 17.127], [0.347, 2.148, 17.107], [0.351, 6.397, 17.129], [-3.642, 9.238, 17.069], [2.861, 5.681, 18.394], [-1.165, 8.511, 18.39], [-2.162, 2.853, 18.418], [-6.178, 5.691, 18.362], [-1.661, 5.683, 18.41], [-5.672, 8.522, 18.377], [-3.677, 7.113, 18.372], [0.356, 4.257, 18.408], [-3.667, 9.227, 19.665], [0.344, 6.386, 19.687], [-3.67, 4.973, 19.678], [0.337, 2.141, 19.688], [-1.164, 4.264, 21.006], [-5.178, 7.105, 20.929], [-2.152, 7.098, 20.964], [1.843, 4.277, 20.972], [-1.644, 9.936, 20.943], [2.342, 7.104, 20.995], [-3.68, 11.363, 20.948], [0.358, 8.504, 20.987], [0.334, 2.154, 22.261], [-3.656, 4.973, 22.243], [-3.665, 9.234, 22.19], [0.34, 6.381, 22.295]]}}], "notes_on_the_results": {"notes": ["in cell 1 the two interfaces together are rich in the semiconductor's anions, as the search could choose among a face's endings and add atoms; a real contact with fewer to draw on could have another barrier", "the search could add or remove atoms at the chemical potentials given, as if from a reservoir, and the interface energy includes what that gained; had the two crystals been their only source, with pure elements left over or the alloy's proportions shifted, the same cells would give 0.26 J/m², or less if those elements reacted in turn"]}, "run_times": ["structure search with the learned potential PET-MAD (144 atoms): 855 s on 16 vCPUs (AMD EPYC).", "r²SCAN relaxation of a contact's cell in our DFT code (144 atoms): 249 s on 16 vCPUs (Intel Xeon).", "r²SCAN single point of a contact's cell in our DFT code (144 atoms): 121 s on 32 vCPUs (AMD EPYC).", "r²SCAN single point of the bulk semiconductor in our DFT code (4 atoms): 3 s on 16 vCPUs (AMD EPYC).", "r²SCAN single points of the bulk references in our DFT code, 5 runs (1 to 6 atoms): 5 to 17 s each on 8 vCPUs (AMD EPYC, Intel Xeon).", "r²SCAN single points of the bulk references in our DFT code, 2 runs (1 to 2 atoms): 5 to 6 s each on 16 vCPUs (AMD EPYC)."]}